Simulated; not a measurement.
{"formula": "Ce2OsN3", "space_group": "Immm", "property": "relaxed structure and formation energy", "method": {"name": "r²SCAN", "program": "dft", "known_error": "On compounds other than oxides and halides in our tests, it missed measured formation enthalpies by 0.06 eV per atom and volumes by 1.6% on average. Its competing phases and elements may have used any of our builds. Put on one zero, their energies agreed within 0.13 meV per atom in nine of ten, but about one magnetic run in fifty ended in another state."}, "notes": ["A learned potential took the relaxation's first steps, and DFT finished it. No distortion of lower symmetry was looked for, except any that an order of spins or orbitals brings, so the crystal may be unstable against one.", "The values with spin–orbit coupling rest on a further run, with no atom moved. All the others leave it out.", "The hull is built from a list of measured and predicted phases of these elements, in the same method. Most of those were relaxed by a learned potential and then loosely by DFT, which in a few left the potential's cell as it was.", "In our tests the cohesive energies of 22 transition metals missed by 0.4 eV per atom on average, and a compound carries its elements' errors in proportion.", "The states at the Fermi level are averaged over about 0.1 eV.", "A label such as N1 counts that element's sites, in the structure's order.", "The formation energy is relative to fcc Ce, hcp Os and N₂ molecules.", "Our list of phases has no other structure of this formula, so none was compared.", "r²SCAN leaves the 4f electron of trivalent Ce at the Fermi level, which can make an insulator a metal. A partly filled 4f shell has several states in r²SCAN, and a calculation can end in one that is up to 0.1 eV per atom above the lowest."], "values": {"formation_energy_eV_per_atom": -1.267, "energy_above_hull_meV_per_atom": 0, "cohesive_energy_eV_per_atom": 6.34, "band_gap_eV": 0.0, "states_at_fermi_level_per_eV_per_atom": 0.59, "unenhanced_sommerfeld_coefficient_mJ_per_K2_per_mol_of_atoms": 1.4, "density_g_per_cm3": 10.09, "volume_Å3_per_atom": 14.05, "magnetic_order": "none", "formation_energy_with_spin_orbit_eV_per_atom": -1.272, "band_gap_with_spin_orbit_eV": 0.0, "states_at_fermi_level_with_spin_orbit_per_eV_per_atom": 0.66, "dimensions_of_bonding": 3, "is_polar": false, "nearest_neighbours_Å": {"Os–N": 1.9, "Ce–N": 2.3}, "neighbours": {"Ce": "7 N (1 at 2.30, 2 at 2.57 and 4 at 2.60 Å), 4 Os at 3.20 Å and 9 Ce at 3.52 to 3.80 Å", "Os": "4 N (2 at 1.90 and 2 at 2.13 Å, the nearest two 180° apart) and 8 Ce at 3.20 Å", "N1": "2 Os at 1.90 Å (180° apart) and 4 Ce at 2.57 Å", "N2": "1 Os at 2.13 Å and 5 Ce (1 at 2.30 and 4 at 2.60 Å)"}, "shortest_distances_of_other_pairs_Å": {"Os–Os": 3.52}, "lowest_mixture_of_other_formulas": [{"formula": "Ce3N4", "space_group": "R-3m", "share_of_atoms": 0.778, "formation_energy_eV_per_atom": -1.582, "structure_is_by_analogy": true}, {"formula": "Os", "share_of_atoms": 0.167}, {"formula": "N2", "space_group": "Pa-3", "share_of_atoms": 0.056, "formation_energy_eV_per_atom": -0.016, "structure_is_from": "the Materials Project"}], "energy_above_that_mixture_meV_per_atom": -35}, "structure": {"cell": {"a": 3.524, "b": 3.797, "c": 12.604}, "sites": [["Ce", "4i", 0, 0, 0.3511], ["Os", "2a", 0, 0, 0], ["N", "2d", 0.5, 0, 0.5], ["N", "4i", 0, 0, 0.1687]], "relaxed_in": "r²SCAN", "before_relaxation": {"source": "a guess, made by putting other elements into another crystal's structure, and relaxing or resizing it with learned potentials", "space_group": "Immm", "cell": {"a": 3.53, "b": 3.801, "c": 12.641}, "sites": [["Ce", "4i", 0, 0, 0.3512], ["Os", "2a", 0, 0, 0], ["N", "2d", 0.5, 0, 0.5], ["N", "4i", 0, 0, 0.1692]]}}, "notes_on_the_results": {"notes": ["Through its 7 N, Ce shares faces with 2 Ce, edges with 7 Ce and 4 Os, and corners with 6 Ce and 1 Os. Through its 4 N, Os shares edges with 8 Ce, and corners with 2 Ce and 2 Os (Os–N–Os 180°).", "The relaxed crystal is itself among the listed phases, one built by analogy with a form of Ce₂MnN₃.", "No lower state came from starting with parallel or opposed spins."]}, "run_times": {"relaxation_and_ground_state": ["The learned potential PET-MAD, first guess at the structure, which DFT may not use (6 atoms): 12 s on 4 vCPUs (AMD EPYC).", "r²SCAN single point, 11 runs: from 4 s (6 atoms, 480 k-points, light settings) to 13 s (12 atoms, 196 k-points, spin-polarised, light settings) on 4 vCPUs (AMD EPYC), summing to 66 s.", "r²SCAN single point, 4 runs (12 atoms, spin-polarised, light settings): from 10 s to 22 s (both of those: 240 k-points) on 16 vCPUs (Intel Xeon), summing to 63 s.", "r²SCAN relaxation (6 atoms, 480 k-points, 6 steps): 9 s on 4 vCPUs (AMD EPYC).", "r²SCAN relaxation (6 atoms, 1,125 k-points, 4 steps): 15 s on 16 vCPUs (Intel Xeon).", "r²SCAN single point with band energies (6 atoms, 576 k-points, bands at 420 k-points): 7 s on 16 vCPUs (Intel Xeon).", "r²SCAN single point with density of states (6 atoms, 243 k-points, 1,944-point k-mesh for the density of states): 6 s on 4 vCPUs (AMD EPYC).", "r²SCAN+SOC single point with density of states (6 atoms, 243 k-points, 1,944-point k-mesh for the density of states): 19 s on 16 vCPUs (Intel Xeon).", "Together these used 34 vCPU-minutes."]}}